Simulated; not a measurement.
{"title": "Diffusion of W through RuAl, by Ru vacancies", "series": ["Guests in RuAl, on the Ru site", "W in intermetallic compounds, on a host atom's site"], "method": "Plane-wave PAW DFT in our DFT code, in a neutral periodic cell of the ideal crystal, of fixed size, at 0 K, with no zero-point energy or spin–orbit coupling. The learned potential PET-MAD-S 1.6 proposed starting structures, and gives none of the values. r²SCAN relaxed them with quicker settings: a 2×2×2 k-mesh, a smearing of 0.2 eV, coarser grids, larger cores for a host's late metals, and plane waves that fade out around 390 eV. r²SCAN's energies are single points at those structures, on a 5×5×5 mesh (interpolated from a coarser one) with that cutoff at 450 eV and a search for lower electronic and magnetic states, and are extrapolated from a smearing of 0.1 eV to none. PBEsol, RPBE and optB86b-vdW gave single points on the coarse mesh, with spin only where r²SCAN has moments and with those structures stretched to each one's own lattice, and take r²SCAN's correction for the mesh.", "search": "The potential found 9 forms and tried 66 paths between them. r²SCAN then made 10 relaxations, screened the saddles that could matter by single points, and made 6 climbing-image elastic bands, from bent starts. No saddle's vibrations were calculated. The search allows one vacancy, within 5.4 Å of the guest, and at most one host atom on a wrong site, so it leaves out clusters of vacancies. This is diffusion through the perfect lattice, while in a real film grain boundaries are often much faster.", "definitions": "The migration barrier is the highest saddle of the lowest path found on which the guest can travel without end, over the defect's lowest form. The pair has to travel as a whole, so the vacancy must also get round the guest, or leave it and come back. A binding energy is positive where the two attract. The activation energies are the highest saddle over the lone guest on its site, with and without the cost of making the vacancy, and hold at low temperature while few guests are paired. But where a vacancy costs less than the binding energy, most guests on these sites are paired in equilibrium, so the one with equilibrium vacancies counts from the pair, and equals the migration barrier. Clusters aren't allowed for. A guest that prefers another sort of site has to pay that difference too. A removed host atom goes to a reservoir at either of two limits. Each is where the host meets that pure element (hexagonal close-packed Ru; face-centred cubic Al) or, if that comes first, where the other element's vacancies cost nothing. Each method has its own limits, which are named as in r²SCAN. These are outer bounds, which ignore antisites, the host's other compounds and any that the guest would form. A relaxation volume is by how much the defect would swell a free crystal, and directions are on the conventional cell's three axes.", "known_errors": "Against measurements, the main method's activation energies with equilibrium vacancies, taken at a pure element's chemical potential or midway between the two and not at these records' narrower limits, were 51% off on average (2.25 eV, and at worst 101% too high, for Mo in MoSi₂) for 10 cases in TiC, ZrC, NbC, NiAl, MoSi₂, TiSi₂, CoSi₂ and TiN, and 9 were too high. That misses our mark for the values. The other functionals erred alike. The cell's size and the search's limits explain a part. The rest, which wasn't tested, is probably that real samples are off stoichiometry, and diffuse by clusters of defects or along boundaries. So diffusion in a real film may be many decades faster. The barrier wasn't checked apart from the other terms. In tests, a final mesh 1.6 times as dense moved 9 barriers by 0.01 eV on average (0.4% of their size, and 0.03 eV at most), and 21 vacancies' formation energies by 0.03 eV on average (1.4% of their size, and 0.13 eV at most). Cells of twice the size moved 14 barriers by 0.09 eV on average (3.0% of their size, and 0.39 eV at most), and 12 vacancies' formation energies by 0.07 eV on average (2.3% of their size, and 0.29 eV at most). VASP in our DFT code's place moved 7 barriers by 0.01 eV on average (0.3% of their size, and 0.02 eV at most), and 4 vacancies' formation energies by 0.01 eV on average (0.3% of their size, and 0.02 eV at most). The search can miss a lower path or form. Of 53 routes that a test searched again, twice as hard and with other potentials, 4 ended with a saddle or a resting form over 0.1 eV lower, and 2 with one that much higher, by up to 23% of the barrier. Binding energies are less sure in proportion. The denser mesh moved 7 of them by 0.03 eV on average (9% of their size, and 0.06 eV at most), and the larger cells moved 10 by 0.04 eV (10%, and 0.14 eV at most).", "doubts": ["Some of these results are doubtful; see the notes after them."], "host": {"name": "RuAl", "structure": "CsCl type", "space_group": "Pm-3m (221)", "r²SCAN lattice constants, Å": [2.983, 2.983, 2.983], "r²SCAN bulk modulus, GPa": 220, "supercell": "108 sites, at least 12.66 Å from their images", "formation energy, eV per atom": {"r²SCAN": -0.71, "PBEsol": -0.63, "RPBE": -0.63, "optB86b-vdW": -0.63}, "r²SCAN mean Bader charges, e": {"Ru": -2.12, "Al": 2.12}, "r²SCAN chemical potentials, in eV from the pure elements'": {"Ru-rich": {"Ru": 0.0, "Al": -1.42}, "Al-rich": {"Ru": -1.42, "Al": 0.0}}}, "values": {"migration barrier, eV": {"PBEsol": 2.78, "RPBE": 2.49, "optB86b-vdW": 2.61}, "vacancy's formation energy, eV": {"against pure Ru": {"r²SCAN": 1.78, "PBEsol": 1.76, "RPBE": 1.62, "optB86b-vdW": 1.69}, "Ru-rich": {"r²SCAN": 1.78, "PBEsol": 1.76, "RPBE": 1.62, "optB86b-vdW": 1.69}, "Al-rich": {"r²SCAN": 0.35, "PBEsol": 0.51, "RPBE": 0.35, "optB86b-vdW": 0.44}}, "activation energy with equilibrium vacancies, eV": {"Ru-rich": {"PBEsol": 3.79, "RPBE": 3.39, "optB86b-vdW": 3.61}, "Al-rich": {"PBEsol": 2.78, "RPBE": 2.49, "optB86b-vdW": 2.61}}, "r²SCAN binding energy of a pair 5.17 Å apart, partly with the quicker settings, eV": 0.02, "the path's highest hop that moves the guest": {"in which": "an atom of Al moves 2.5 Å and the guest moves 2.3 Å", "its top over the lowest pair, eV": {"r²SCAN": 2.46, "PBEsol": 2.36, "RPBE": 2.22, "optB86b-vdW": 2.28}}, "directions": "That barrier is for travel in all three dimensions."}, "rates": {"about": "Each is log₁₀ of a rate in s⁻¹, as ν exp(−E/kT) with that functional's energy. ν is 3.8 THz, the frequency in a sine-shaped well of the limiting hop's r²SCAN height, length and mass. That leaves out the entropy and the number of equivalent hops, which can add two or more decades, and an error of 0.1 eV is 0.75 decades at 400 °C.", "one pair's passages over the highest saddle": {"100 °C": {"r²SCAN": -23.4, "PBEsol": -25.0, "RPBE": -21.0, "optB86b-vdW": -22.7}, "400 °C": {"r²SCAN": -7.3, "PBEsol": -8.2, "RPBE": -6.0, "optB86b-vdW": -7.0}, "800 °C": {"r²SCAN": 0.1, "PBEsol": -0.5, "RPBE": 0.9, "optB86b-vdW": 0.3}}}, "the lowest form, in r²SCAN": {"form": "The guest is on a site of Al, 0.09 Å from its centre. Empty or shared site: Ru (2.5 Å from the guest). An atom of Al (2.7 Å from the guest) stands on a site of Ru.", "guest's nearest atoms' distances, Å": {"Ru": [2.49, 2.54, 2.55, 2.58, 2.59, 2.59], "Al": [2.73, 2.93, 2.94, 3.0, 3.03, 3.11, 3.11]}, "guest's Bader charge, e": 0.51, "guest's Bader volume, Å³": 15.9, "guest's moment, μB": 0.0, "relaxation volume, Å³": 3.4, "atoms around the guest (x y z from it, Å)": "Ru 1.46 -1.42 -1.43; Ru -1.50 1.54 -1.36; Ru -1.50 -1.36 1.54; Ru 1.39 1.53 1.54; Ru 1.49 1.55 -1.44; Ru 1.49 -1.44 1.55; Al -1.55 1.59 1.59; Al -0.03 0.06 -2.93; Al -0.02 -2.93 0.06; Al 2.99 0.07 0.07; Al -3.03 -0.03 -0.03; Al 0.06 3.11 0.00; Al 0.06 0.00 3.11"}, "the highest saddle, in r²SCAN": {"on a hop in which": "an atom of Ru moves 2.95 Å", "that atom's nearest atoms' distances, Å": {"W": [2.37], "Al": [2.38, 2.39, 2.39]}, "guest's nearest atoms' distances, Å": {"Ru": [2.37, 2.46, 2.46, 2.51, 2.53, 2.56], "Al": [2.78, 2.89, 2.96, 2.98, 3.07]}, "guest's Bader charge, e": 0.41, "guest's Bader volume, Å³": 15.5, "guest's moment, μB": 0.0, "relaxation volume, Å³": 10.2, "atoms around the guest (x y z from it, Å)": "Ru -1.67 -1.68 0.08; Ru 1.36 1.40 -1.49; Ru 1.29 1.40 1.56; Ru 1.31 -1.60 -1.43; Ru -1.65 1.36 -1.36; Ru 1.31 -1.61 1.50; Al -1.69 1.54 1.57; Al 2.89 -0.11 0.04; Al -0.17 -0.12 -2.96; Al -0.08 2.98 -0.04; Al -0.11 -0.19 3.06; Al 0.06 -3.33 0.03; Al -3.35 0.02 0.00"}, "path": {"about": "Energies here are r²SCAN's with the quicker settings, over form A, which is the lowest with the final ones. These hops can be repeated without end, and each round advances the guest by 2.11 Å along [1 0 1] on average.", "forms": {"A": {"energy, eV": 0.0, "form": "The guest is on a site of Al, 0.09 Å from its centre. Empty or shared site: Ru (2.5 Å from the guest). An atom of Al (2.7 Å from the guest) stands on a site of Ru."}, "B": {"energy, eV": 0.12, "form": "The guest is on a site of Al, 0.1 Å from its centre. Empty or shared site: Ru (2.6 Å from the guest). An atom of Al (2.8 Å from the guest) stands on a site of Ru."}, "C": {"energy, eV": 0.93, "form": "The guest is on a site of Ru, 0.22 Å from its centre. Empty site: Ru (4.1 Å from the guest)."}}, "hops": [{"from": "A", "to": "B", "in which": "an atom of Ru moves 2.95 Å", "top, eV": 2.7}, {"from": "B", "to": "A", "in which": "an atom of Ru moves 2.95 Å", "top, eV": 2.7}, {"from": "A", "to": "C", "in which": "an atom of Al moves 2.5 Å and the guest moves 2.3 Å", "top, eV": 2.46}, {"from": "C", "to": "A", "in which": "an atom of Al moves 2.5 Å and the guest moves 2.3 Å", "top, eV": 2.46}, {"from": "A", "to": "A", "in which": "an atom of Al moves 2.52 Å and an atom of Al moves 2.52 Å", "top, eV": 1.69}]}, "notes_on_the_results": {"doubts": ["A host atom's hop limits the path, and atoms can take wrong sites well under its top. Cycles with two host atoms on wrong sites weren't tried, so the barrier is an upper bound.", "The host's atoms are arranged otherwise in the lowest pair than round the lone vacancy. The other methods take r²SCAN's choice for each, which may itself make their binding energies differ."]}, "run_times": ["r²SCAN relaxation of the perfect supercell, in our DFT code (108 atoms): 33 s on 16 vCPUs (AMD EPYC).", "r²SCAN single points at the full cutoff, on the fine mesh with a search for lower electronic states, and on the coarse mesh, in our DFT code, 7 runs (107 to 108 atoms): 848 to 1,876 s each on 16 vCPUs (AMD EPYC).", "single points in PBEsol, RPBE, optB86b-vdW, in our DFT code, 4 runs (107 to 108 atoms): 70 to 500 s each on 8 vCPUs (AMD EPYC, Intel Xeon).", "relaxations of a reference crystal or molecule in each functional, in our DFT code, 8 runs (1 to 4 atoms): 5 to 14 s each on 8 vCPUs (AMD EPYC).", "a search for forms and paths with the learned potential PET-MAD-S 1.6, which only proposes structures (107 atoms): 1,181 s on 8 vCPUs (AMD EPYC).", "a stretch of the search for the lowest path, which is many r²SCAN relaxations and elastic bands, in our DFT code (107 atoms): 1,678 s on 16 vCPUs (AMD EPYC).", "a search for single sites' forms with the learned potential PET-MAD-S 1.6, which only proposes structures, 2 runs (107 to 108 atoms): 95 to 161 s each on 4 vCPUs (AMD EPYC).", "r²SCAN relaxations of one site, in our DFT code, 2 runs (107 to 108 atoms): 70 to 123 s each on 8 vCPUs (AMD EPYC)."]}